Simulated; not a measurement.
{"formula": "YSc3Zr2N6", "space_group": "C2/m", "property": "optical response and colour of a metal", "method": {"name": "r²SCAN", "program": "dft", "known_error": "In our tests on 21 metals, its reflectance near 633 nm missed the measured one by 4 percentage points in the median, but by 19 to 28 in copper, TiN and AuAl₂, and in an earlier test by 38 in VN."}, "notes": ["The spectrum is that of independent particles, without local fields or spin–orbit coupling. The free electrons' damping isn't calculated, but taken as 0.1 eV. The transitions between bands are smeared by 0.1 eV, and their lifetimes, which would smooth peaks and dips, are left out.", "A reflectance is a flat surface's at normal incidence, and the colour is that of its mirror reflection in daylight. They and ε are means over polarisations. The film is free-standing and has that mean ε, and the sunlight is AM1.5G. The sphere is far smaller than the wavelength, and a value for a range is a mean over photon energy. The dip is the lowest clear local minimum from 390 to 750 nm, and its place is only rough.", "The lowest plasmon is taken as the first energy at which ε₁ rises through zero with an ε₂ under 2, or under 5 if that zero is sharp. The strongest peak of energy loss can lie far higher."], "values": {"unscreened_plasma_energy_of_free_electrons_eV": 5.34, "least_unscreened_plasma_energy_over_polarisations_eV": 5.19, "polarisation_of_plasmon_and_onset": "none, as they are those of the mean ε", "lowest_plasmon_eV": 2.0, "interband_onset_eV": null, "width_of_clear_window_above_plasmon_eV": 0.73, "reflectance_percent": {"450 nm": 19, "550 nm": 4, "633 nm": 33, "650 nm": 50}, "permittivity_at_633_nm": {"ε1": -0.38, "ε2": 0.68}, "dip_in_reflectance": {"wavelength_nm": 580, "reflectance_percent": 2}, "interband_ε2": {"0.5 eV": 8.4, "0.75 eV": 3.8, "1 eV": 1.5, "1.25 eV": 0.82, "1.5 eV": 0.53, "2 eV": 0.29, "3 eV": 3.2, "5 eV": 5.3}, "plasmonic_quality_−ε1/ε2_at_633_nm": 0.55, "colour_CIELAB": {"L*": 34, "a*": 40, "b*": -26, "C*": 48}, "sunlight_absorbed_by_an_opaque_piece_percent": 43, "daylight_through_a_10_nm_film_percent": 93, "width_of_hyperbolic_range_eV": 0.0, "absorption_of_a_small_sphere_in_water_um2_per_um3": {"400 to 700 nm": 9.8, "700 to 1350 nm": 34}, "mean_interband_ε2_from_800_to_2500_nm": 2.4}, "structure": {"cell": {"a": 14.139, "b": 3.245, "c": 6.497, "beta": 102.99}, "sites": [["Y", "2a", 0, 0, 0], ["Sc", "2c", 0, 0, 0.5], ["Sc", "4i", 0.3328, 0, 0.1672], ["Zr", "4i", 0.333, 0, 0.6648], ["N", "4i", 0.1676, 0, 0.5831], ["N", "4i", 0.1714, 0, 0.0893], ["N", "4i", 0.4979, 0, 0.7368]], "relaxed_in": "r²SCAN", "starting_structure": "a calculated one from the Alexandria database"}, "ground_state": {"method": "r²SCAN", "program": "dft", "energy_above_hull_meV_per_atom": 35, "magnetic_order": "none"}, "notes_on_the_results": {"notes": ["The free electrons' plasma energy is 5.34 eV (5.5 along b, 5.3 at 51° from a and 5.2 at 39° from c). With the transitions between bands, the lowest plasmon lies at 2.00 eV, where the mean ε₁ rises through zero and ε₂, with the free electrons' part, is 0.65.", "The mean ε₂ of the transitions between bands is already over 1 at 0.3 eV, the lowest energy that is looked at, so no onset is given. But it falls under 1 higher up. Counting only energies below 5 eV, it stays there longest from 1.16 eV, and that stretch ends at 2.72 eV. It stays under 1 from the plasmon up to 2.72 eV, which is a clear window of 0.73 eV.", "At 633 nm, by axis, ε is −0.53 + 0.61i along b, −0.50 + 0.78i perpendicular to the ab plane and −0.11 + 0.66i along a. Depending on the polarisation, the reflectance runs from 24 to 42%, a contrast of 17 points by the unrounded values.", "Between 0.5 and 5 eV, a small sphere of it in water absorbs with its most prominent peak at 1.69 eV, where its cross-section for each volume is 178 μm² per μm³ and ε is −3.7 + 0.88i for the polarisation that absorbs most. The sphere's plasmon needs ε₁ near −3.5 and a small ε₂."]}, "run_times": {"this_property": ["r²SCAN single point with independent-particle optics (12 atoms, 450 k-points, 225-point k-mesh for the optics, 127 bands, k·p interpolation between the k-points): 44 s on 16 vCPUs (AMD EPYC)."]}}